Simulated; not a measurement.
{"formula": "Rb3Ag3MgCl8", "space_group": "R-3m", "property": "band gap", "method": {"name": "HSE06, without phonons or spin–orbit coupling, but for the values that name the coupling", "program": "dft"}, "notes": ["Coordinates of k are in the reciprocal axes of the conventional cell."], "structure": {"cell": {"a": 8.043, "c": 22.073}, "sites": [["Rb", "9d", 0.5, 0, 0.5], ["Ag", "9e", 0.5, 0, 0], ["Mg", "3a", 0, 0, 0], ["Cl", "6c", 0, 0, 0.2671], ["Cl", "18h", 0.1524, 0.8476, 0.0635]], "relaxed_in": "r²SCAN+rVV10", "starting_structure": "a calculated one from the Alexandria database"}, "values": {"band_gap_eV": 4.32, "gap_type": "indirect", "valence_top_at": "zone-boundary point k = (0.5, 0, 0.5)", "conduction_bottom_at": "Γ", "least_direct_gap_eV": 4.41, "least_direct_gap_at": "Γ", "band_gap_with_spin_orbit_eV": 4.27}, "ground_state": {"method": "r²SCAN+rVV10", "program": "dft", "energy_above_hull_meV_per_atom": 69, "band_gap_eV": 3.27, "magnetic_order": "none"}, "notes_on_the_results": {"notes": ["The gap with spin–orbit coupling is HSE06's, less the 0.05 eV that the coupling takes from the gap in r²SCAN on this structure.", "The remaining notes are on the crystal's structure and ground state.", "The crystal's relaxation began in space group C2/m with 15 atoms in the primitive cell, and ended within 0.03 Å of the higher symmetry of space group R-3m."], "on_the_method": {"known_error": "In our tests on ten ionic halides to which it gave 4 to 6 eV, HSE06 was 1.1 to 2.6 eV narrower than the measured band gap."}}, "run_times": {"this_property": ["HSE06 single point with band energies (15 atoms, 16 k-points, bands at 4 k-points): 42 s on 16 vCPUs (Intel Xeon).", "r²SCAN single point (15 atoms, 3×3×3 k-mesh): 14 s on 4 vCPUs (Intel Xeon).", "r²SCAN single point (15 atoms, 120 k-points): 18 s on 16 vCPUs (Intel Xeon).", "r²SCAN single point with band energies, 2 runs (15 atoms, 3×3×3 k-mesh): 12 s (bands at 47 k-points) and 15 s (bands at 74 k-points) on 16 vCPUs (Intel Xeon).", "r²SCAN+SOC single point with band energies (15 atoms, 3×3×3 k-mesh, with a search for the band edges over many further k-points): 24 s on 16 vCPUs (Intel Xeon).", "Together these used 31 vCPU-minutes.", "Of these, the runs added for a study of the band edges with spin–orbit coupling (methods run: r²SCAN, r²SCAN+SOC) used 19 vCPU-minutes.", "A calculation may also rest on runs that weren't added for it."]}}